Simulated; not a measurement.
{"formula": "Ag6PtF12", "space_group": "R-3", "property": "plasma frequency and Fermi velocity", "method": {"name": "r²SCAN", "program": "The DFT code and BoltzTraP2 26.3.1", "known_error": "In our tests on 28 metals, its plasma frequencies missed the measured ones by 13% in the median and were mostly too high, most of all in the magnets Fe and FeSn, at 1.7 and 2.6 times the measured."}, "notes": ["BoltzTraP2 interpolated the bands from 376 irreducible k-points. The sums over the Fermi surface are at 300 K, without spin–orbit coupling. The plasma frequency is Drude's, unscreened. All electrons are taken to have one mean free path λ, which isn't calculated. Correlations that make electrons heavier are left out.", "These are the figures of the magnetic order that is given, and can change much with that order.", "The remaining notes are on the crystal's structure and ground state.", "Without a U, r²SCAN can turn an insulating oxide or halide with moments into a metal.", "r²SCAN can give a metal moments that are too large, or that the real one lacks, and can choose the wrong order."], "values": {"plasma_frequency_eV": 0.65, "rms_fermi_velocity_1e5_m_per_s": 0.78, "resistivity_times_mean_free_path_1e-16_ohm_m2": 95.8, "lowest_plasma_frequency_eV": 0.5, "highest_plasma_frequency_eV": 0.71, "resistivity_times_mean_free_path_along_best_axis_1e-16_ohm_m2": 84.2, "resistivity_times_mean_free_path_along_worst_axis_1e-16_ohm_m2": 133, "spin_polarisation_of_current_percent": -100}, "structure": {"cell": {"a": 10.058, "c": 9.688}, "sites": [["Ag", "18f", 0.0394, 0.2494, 0.6482], ["Pt", "3a", 0, 0, 0], ["F", "18f", 0.0198, 0.229, 0.3965], ["F", "18f", 0.0599, 0.1839, 0.8898]], "relaxed_in": "r²SCAN", "starting_structure": "a calculated one from the Alexandria database"}, "ground_state": {"method": "r²SCAN", "program": "dft", "energy_above_hull_meV_per_atom": 0, "magnetic_order": "ferromagnetic"}, "notes_on_the_results": {"notes": ["The plasma frequency is 0.71 eV in the ab plane and 0.50 along c, with a root mean square of 0.65.", "The resistivity times λ is 84.2 × 10⁻¹⁶ Ω m² in the ab plane and 133 along c, with a harmonic mean of 95.8.", "The mean plasma frequency is 0.00 eV for the majority spin and 0.65 eV for the minority spin, which add in squares. In these sums the two spins have 0.00 and 0.40 states per eV and atom. With one relaxation time, the current's spin polarisation is 100%, in favour of the minority spin.", "The remaining notes are on the crystal's structure and ground state.", "The ground state's Fermi level lies about 0.3 eV below a gap of about 1.5 eV, with 2 holes between them for every 19 atoms."]}, "run_times": {"this_property": ["r²SCAN single point with band energies, 5 runs (19 atoms, 324 k-points, spin-polarised): from 29 s (bands at 50 k-points) to 70 s (bands at 376 k-points) on 16 vCPUs (AMD EPYC), summing to 4.5 min.", "BoltzTraP2, band interpolation and Boltzmann transport, 3 runs (19 atoms, 9 bands): from 4 s (50 irreducible k-points) to 5 s (376 irreducible k-points) on 4 vCPUs (AMD EPYC), summing to 13 s.", "Together these used 74 vCPU-minutes."]}}